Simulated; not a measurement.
{"step": "Ge• + HCl → Ge–Cl + H", "site": "a dangling bond on Ge, backed by three Si", "place": "0.5 Å into the Si₀.₇₅Ge₀.₂₅ from interface 2, relaxed Si₀.₇₅Ge₀.₂₅(001) under SiO₂", "stack": "SiO₂ on relaxed Si₀.₇₅Ge₀.₂₅(001)", "series": ["a molecule that passivates one dangling bond and frees an H atom (at H112, a dangling bond on Ge, backed by three Si) in a stack of SiO₂ on relaxed Si₀.₇₅Ge₀.₂₅(001), by the molecule", "the step X• + HCl → X–Cl + H (X is the site's own atom), at the dangling bonds in a stack of SiO₂ on relaxed Si₀.₇₅Ge₀.₂₅(001)", "X• + HCl → X–Cl + H (X is the site's own atom), at the dangling bond that H112 leaves in a stack of SiO₂ on relaxed Si₀.₇₅Ge₀.₂₅(001), and in stacks of the same bonding, by the channel's share of Ge"], "model": "The clean cell has 212 atoms and is 11.0 × 11.0 Å in the plane. It repeats 18 Å of Si₀.₇₅Ge₀.₂₅ and 12 Å of amorphous SiO₂, with no vacuum. In the plane the Si₀.₇₅Ge₀.₂₅ has r²SCAN's lattice constant (a = 5.495 Å). The alloy is ordered, but its atoms that bond to the film's anions are all Si, and those that bear H are Ge. Its band edges are those of a 16-atom cell of another order, which in r²SCAN lay within 0.06 eV (about 10% of the gap) of the mean of six random 64-atom ones. The film is one small, fully bonded network of about 2.3 g/cm³, which stands in for the glass. The channel's atoms with one, two and three bonds to O number 5, 2 and 1 at interface 1, and 4, 3 and 2 at interface 2. The cell has the bonds of a model of SiO₂ on relaxed Si₀.₅Ge₀.₅(001). That is one of 48 networks that were annealed by switching bonds under a model of springs, with four H atoms on chosen sorts of site. The learned potential PET-MAD relaxed the lowest, and r²SCAN chose among eight for a low energy, a clean gap, a small field in the channel and a usual density. The cell was aged until 47 anneals and pushes with PET-MAD proposed nothing that r²SCAN put 0.01 eV lower. r²SCAN then relaxed its atoms and its period. A real interface has many local structures, and this is only one. The alloy's order has two planes of pure Si and two of half Ge in turn, which a trend with depth will follow.", "method": "Plane-wave PAW DFT in our DFT code, with waves that fade out about a cutoff of 510 eV and end at 561, the one k-point (¼, ¼, ¼) and 0.01 eV of Gaussian smearing. A model of springs sketched routes for this step, with its possible partners and the sides from which they meet. A learned potential followed those, and proposed 3 routes. The meta-GGA r²SCAN took a single point at each one's top, and relaxed the ends of each, with all atoms free in a fixed lattice. It ran a climbing-image nudged elastic band of five inner images on 1 of them. The screened hybrid HSE06 then relaxed that route's ends and band again. The values in the double range-separated hybrid HISS and the long-range corrected hybrid LC-ωPBE are single points on HSE06's structures. The values in r²SCAN+rVV10 and the GGA RPBE are single points on r²SCAN's structures. The periodic images of each stage's fitted dipole are removed by this study's own model of layered dielectrics. Every functional's start, top and end were solved with a search for lower electronic states. This is one step at one site of one model, and another mechanism can be lower. The energies have no vibrations, tunnelling or temperature.", "known_errors": "Against 10 measured activation energies of H₂'s reaction with dangling bonds and of the H's loss, with zero-point terms, HSE06 was 0.35 eV off on average (16% of their size). That missed our marks, but beat predicting no change between like cases. The others' mean misses were: HISS 0.36 eV (17%), r²SCAN 0.39 eV (18%). At the Si and Ge of a channel, its barriers counted from H₂ in the gas were on average 0.33 eV too low (21%), and its energies to free an H atom 0.48 eV too high (18%). Some of the measured barriers count from H₂ dissolved in the oxide, which could move that first error by 0.1 eV (6%) either way. Those are all in Si, SiGe, SiC or SiO₂, and no other material's, passivant's or step's energy was checked. In 162 cases drawn at random, a wider search from another seed found a top over 0.1 eV lower in r²SCAN for 11, by up to 1.05 eV (65% of its barrier). In 124 cases, VASP's r²SCAN barrier on the same structures differed by 0.01 eV on average (0.9%). A site alone was relaxed once from the clean stack's structure, with no search for lower forms. ", "notes": ["In HSE06 and r²SCAN the H that is given off ends bonded to Ge5 and Si13, and not as a free atom."], "conventions": "The reaction energy is the end's less the start's. Each is this route's own local minimum, with the reactants or the products side by side, and their lowest form can lie well under it. Atoms keep their numbers in the clean stack, but for added ones and the site's own H, which follow those, and z runs across the layers. Each near atom is given in one periodic image, so a bond may cross the cell's edge. An IAO charge is an atom's charge in our DFT code's intrinsic atomic orbitals.", "bonds_in_HSE06": {"broken": ["Ge5–Si13", "Cl213–H214"], "formed": ["Ge5–Cl213", "Ge5–H214", "Si13–H214"]}, "barrier_eV": {"HSE06": 0.95, "HISS": 1.03, "LC-ωPBE": 1.19, "r²SCAN": 0.82, "r²SCAN+rVV10": 0.82, "RPBE": 0.83}, "reverse_barrier_eV": {"HSE06": 0.84, "HISS": 0.91, "LC-ωPBE": 0.95, "r²SCAN": 0.74, "r²SCAN+rVV10": 0.71, "RPBE": 0.66}, "reaction_energy_eV": {"HSE06": 0.12, "HISS": 0.12, "LC-ωPBE": 0.25, "r²SCAN": 0.08, "r²SCAN+rVV10": 0.1, "RPBE": 0.18}, "eV over the neutral dangling bond alone and HCl in the gas": {"start": {"HSE06": 0.2, "HISS": 0.15, "LC-ωPBE": 0.19, "r²SCAN": -0.02, "r²SCAN+rVV10": -0.29, "RPBE": 0.56}, "top": {"HSE06": 1.16, "HISS": 1.18, "LC-ωPBE": 1.38, "r²SCAN": 0.81, "r²SCAN+rVV10": 0.53, "RPBE": 1.4}, "end": {"HSE06": 0.32, "HISS": 0.27, "LC-ωPBE": 0.43, "r²SCAN": 0.07, "r²SCAN+rVV10": -0.18, "RPBE": 0.74}}, "eV over the neutral passivated site alone and a free H atom": {"start": {"HSE06": -1.17, "HISS": -1.14, "LC-ωPBE": -1.13, "r²SCAN": -1.32, "r²SCAN+rVV10": -1.38, "RPBE": -1.19}, "top": {"HSE06": -0.22, "HISS": -0.11, "LC-ωPBE": 0.06, "r²SCAN": -0.5, "r²SCAN+rVV10": -0.56, "RPBE": -0.36}, "end": {"HSE06": -1.06, "HISS": -1.02, "LC-ωPBE": -0.89, "r²SCAN": -1.24, "r²SCAN+rVV10": -1.27, "RPBE": -1.02}}, "reaction_energy_between_the_separated_parts_eV": {"HSE06": 1.38, "HISS": 1.29, "LC-ωPBE": 1.32, "r²SCAN": 1.3, "r²SCAN+rVV10": 1.09, "RPBE": 1.76}, "agreement_of_the_functionals": {"spread_of_the_barrier": "0.37 eV, or 39% of HSE06's barrier", "all_give_the_reaction_energy_one_sign": true}, "paths": {"HSE06": {"distance_along_it_angstrom": [0.0, 0.49, 1.41, 2.08, 2.72, 3.46, 4.12], "uncorrected_energy_eV": [0.0, 0.02, 0.46, 0.96, 0.41, 0.14, 0.12], "lengths_angstrom": {"Ge5–Si13": [2.39, 2.39, 2.38, 2.52, 2.98, 3.36, 3.31], "Ge5–Cl213": [3.62, 3.5, 2.95, 2.69, 2.25, 2.18, 2.17], "Ge5–H214": [2.44, 2.33, 1.87, 1.55, 1.51, 1.53, 1.65], "Si13–H214": [4.24, 4.12, 3.5, 2.96, 2.64, 2.34, 1.81], "Cl213–H214": [1.29, 1.3, 1.41, 2.08, 2.58, 2.92, 3.21]}}, "r²SCAN": {"distance_along_it_angstrom": [0.0, 0.63, 1.19, 1.84, 2.51, 3.26, 3.95], "uncorrected_energy_eV": [0.0, 0.07, 0.44, 0.83, 0.37, 0.12, 0.08], "lengths_angstrom": {"Ge5–Si13": [2.39, 2.38, 2.4, 2.51, 2.99, 3.33, 3.3], "Ge5–Cl213": [3.57, 3.35, 3.0, 2.83, 2.27, 2.19, 2.18], "Ge5–H214": [2.35, 2.17, 1.79, 1.53, 1.51, 1.54, 1.68], "Si13–H214": [4.19, 3.94, 3.5, 3.01, 2.69, 2.3, 1.75], "Cl213–H214": [1.3, 1.32, 1.49, 2.18, 2.58, 2.94, 3.29]}}}, "hydrogen's_vibrations_in_r²SCAN": {"moving_atoms_with_all_others_held": ["H214"], "harmonic_modes_per_cm": {"start": [292, 350, 2508], "top": [174, 468, 2044], "end": [450, 689, 1208]}, "note": "The top's unstable mode needs atoms that are held here, so it isn't among these, and the top's zero-point term keeps a mode too many.", "zero_point_energy_to_add_eV": {"barrier": {"H": -0.029, "D": -0.02}, "reverse_barrier": {"H": 0.021, "D": 0.015}, "reaction_energy": {"H": -0.05, "D": -0.035}}}, "rates": {"about": "Estimates as (kT/h) exp(−barrier/kT), with any zero-point term above, and with no entropy or tunnelling. They are for atoms that already lie as at that end, so the supply of a reactant isn't in them. A barrier under 0.15 eV has none, nor has a path with no top between its ends, or an end that is held or that lies over a dip. The isotope ratio is from the harmonic partition functions of the modes above. An error of 0.1 eV is a factor of 18 at 125 °C, and of 6 at 400 °C.", "forward at 125 °C": {"log10_per_second": {"HSE06": 1.3, "HISS": 0.2, "LC-ωPBE": -1.8, "r²SCAN": 2.9, "r²SCAN+rVV10": 2.9, "RPBE": 2.8}, "spread_in_decades": 4.7, "rate_over_that_with_D_for_every_moving_H": 1.3}, "forward at 400 °C": {"log10_per_second": {"HSE06": 6.3, "HISS": 5.7, "LC-ωPBE": 4.5, "r²SCAN": 7.2, "r²SCAN+rVV10": 7.2, "RPBE": 7.1}, "spread_in_decades": 2.7, "rate_over_that_with_D_for_every_moving_H": 1.1}, "reverse at 125 °C": {"log10_per_second": {"HSE06": 2.0, "HISS": 1.1, "LC-ωPBE": 0.6, "r²SCAN": 3.3, "r²SCAN+rVV10": 3.7, "RPBE": 4.3}, "spread_in_decades": 3.7, "rate_over_that_with_D_for_every_moving_H": 0.7}, "reverse at 400 °C": {"log10_per_second": {"HSE06": 6.7, "HISS": 6.2, "LC-ωPBE": 5.9, "r²SCAN": 7.4, "r²SCAN+rVV10": 7.7, "RPBE": 8.0}, "spread_in_decades": 2.1, "rate_over_that_with_D_for_every_moving_H": 0.9}}, "electrons_in_HSE06": {"gap of Si₀.₇₅Ge₀.₂₅, eV": 1.01, "start": {"iao_charges": {"Cl213": -0.21, "H214": 0.19, "Ge5": -0.15}, "hirshfeld_spins": {"Ge5": 0.53}, "localised orbitals over the valence edge of Si₀.₇₅Ge₀.₂₅": [{"eV": -0.54, "spin": "up", "filling": 1.0, "largest_shares": {"Ge5": 0.18, "H214": 0.05, "Si13": 0.03, "Si23": 0.03}}, {"eV": 0.93, "spin": "down", "filling": 0.0, "largest_shares": {"Ge5": 0.36, "H214": 0.09}}]}, "top": {"iao_charges": {"Cl213": -0.35, "H214": 0.06, "Ge5": 0.01}, "hirshfeld_spins": {"Cl213": 0.42, "Si13": 0.16, "Ge5": 0.12, "H214": 0.09}, "localised orbitals over the valence edge of Si₀.₇₅Ge₀.₂₅": [{"eV": 0.39, "spin": "down", "filling": 0.0, "largest_shares": {"Cl213": 0.36, "Si13": 0.15, "H214": 0.12, "Ge5": 0.09}}]}, "end": {"iao_charges": {"Cl213": -0.26, "H214": -0.07, "Ge5": 0.24}, "hirshfeld_spins": {"Si13": 0.3, "Ge5": 0.18, "Cl213": 0.05}, "localised orbitals over the valence edge of Si₀.₇₅Ge₀.₂₅": [{"eV": 0.32, "spin": "up", "filling": 1.0, "largest_shares": {"Si13": 0.23, "H214": 0.12, "Ge5": 0.11, "Cl213": 0.05}}]}}, "ends_in_HSE06": {"start": [{"atom": "Cl213", "bonds_angstrom": {"H214": 1.293}}, {"atom": "H214", "bonds_angstrom": {"Cl213": 1.293}}, {"atom": "Ge5", "bonds_angstrom": {"Si13": 2.394, "Si14": 2.396, "Si4": 2.444}, "bond_angles_degrees": [105.3, 112.1, 114.3]}], "end": [{"atom": "Cl213", "bonds_angstrom": {"Ge5": 2.169}}, {"atom": "H214", "bonds_angstrom": {"Ge5": 1.651, "Si13": 1.808}, "bond_angles_degrees": [145.7]}, {"atom": "Ge5", "bonds_angstrom": {"H214": 1.651, "Cl213": 2.169, "Si4": 2.407, "Si14": 2.435}, "bond_angles_degrees": [100.8, 103.4, 106.8, 113.7, 115.2, 116.9]}]}, "near_atoms_in_HSE06_angstrom": {"start": {"H214": [0.42, -0.67, -1.07], "Ge5": [-0.36, -1.04, 1.21], "Cl213": [0.82, -1.11, -2.22], "O157": [1.52, 1.54, 0.3], "O161": [-0.33, 1.85, -1.58], "Si126": [0.94, 2.52, -0.87], "Si13": [-1.35, 0.69, 2.54], "O168": [-2.59, 2.05, -0.29], "Si4": [-1.94, -2.68, 0.34], "Si14": [1.3, -2.04, 2.62], "Si2": [-2.24, 2.48, 1.28], "O191": [-1.95, -2.81, -1.29], "O175": [3.72, 0.69, -1.78], "O110": [-3.4, -2.31, 0.96], "O207": [2.25, -3.58, -0.05], "Si21": [0.0, 1.9, 4.06], "Si8": [2.95, -3.06, 1.34], "O111": [-1.6, -4.13, 0.99], "Si18": [-2.78, -0.65, 3.84], "Si23": [0.03, -3.57, 3.83], "O147": [2.42, -2.11, -4.44], "O170": [2.42, -4.07, -2.66], "O192": [0.55, -0.77, -5.55], "Si142": [2.12, -1.06, -5.61], "Si116": [3.11, -3.48, -4.0]}, "top, those over 0.1 Å from the start": {"H214": [0.0, 0.0, 0.0], "Ge5": [-0.33, -1.09, 1.05], "Cl213": [0.89, -1.32, -1.33], "O207": [2.28, -3.72, 0.03], "O147": [2.37, -2.02, -4.29]}, "end, those over 0.1 Å from the start": {"H214": [-0.63, 0.05, 1.28], "Ge5": [-0.03, -1.38, 0.7], "Cl213": [0.94, -1.2, -1.23], "Si13": [-1.4, 0.89, 2.68], "Si4": [-1.92, -2.8, 0.25], "O191": [-2.03, -2.91, -1.36], "O175": [3.74, 0.61, -1.85], "O110": [-3.27, -2.24, 0.97], "O207": [2.32, -3.73, 0.05], "Si21": [0.04, 1.99, 4.13], "Si8": [3.04, -3.13, 1.39], "O111": [-1.7, -4.24, 0.95], "O147": [2.36, -2.0, -4.26], "Si116": [3.0, -3.43, -3.93]}}, "run_times": ["r²SCAN relaxation in our DFT code (212 atoms): 55 s on 16 vCPUs (AMD EPYC).", "r²SCAN single point with a search for lower states in our DFT code, 6 runs (211 to 213 atoms): 92 to 465 s each on 16 vCPUs (AMD EPYC, Intel Xeon).", "sketches of the reaction's routes from a model of springs: 5 s on 2 vCPUs (AMD EPYC).", "searches for saddles and their ends with a learned potential, and not DFT (213 atoms): 70 s on one shared H100.", "r²SCAN single point in our DFT code, 3 runs (213 atoms): 91 to 184 s each on 16 vCPUs (AMD EPYC, Intel Xeon).", "r²SCAN relaxation of a reaction's end in our DFT code, 8 runs (211 to 213 atoms): 84 to 551 s each on 16 vCPUs (AMD EPYC, Intel Xeon).", "r²SCAN elastic band in our DFT code (213 atoms): 7,338 s on 16 vCPUs (Intel Xeon).", "HSE06 relaxation in our DFT code (212 atoms): 258 s on 16 vCPUs (AMD EPYC).", "HSE06 single point with a search for lower states in our DFT code (212 atoms): 30 s on one H200.", "HSE06 relaxation of a reaction's end in our DFT code, 2 runs (213 atoms): 915 to 1,788 s each on 16 vCPUs (AMD EPYC 9755, Intel Xeon).", "HSE06 elastic band in our DFT code (213 atoms): 5,147 s on 32 vCPUs (AMD EPYC).", "HSE06 single point with a search for lower states in our DFT code, 5 runs (211 to 213 atoms): 30 to 46 s each on one H100.", "HSE06 relaxation of a reaction's end in our DFT code, 2 runs (211 to 212 atoms): 16 to 21 s each on one H100.", "HISS single point with a search for lower states in our DFT code, 5 runs (211 to 213 atoms): 45 to 60 s each on one H100.", "HISS single point with a search for lower states in our DFT code (212 atoms): 56 s on one H200.", "RPBE single point with a search for lower states in our DFT code, 6 runs (211 to 213 atoms): 79 to 306 s each on 16 vCPUs (AMD EPYC, Intel Xeon, Intel Xeon 6975P-C).", "r²SCAN+rVV10 single point with a search for lower states in our DFT code, 6 runs (211 to 213 atoms): 139 to 330 s each on 16 vCPUs (AMD EPYC, Intel Xeon, Intel Xeon 6975P-C, Intel Xeon Platinum 8488C).", "LC-ωPBE single point with a search for lower states in our DFT code, 6 runs (211 to 213 atoms): 63 to 124 s each on one H100.", "r²SCAN displacements of hydrogen in our DFT code, 3 runs (213 atoms): 260 to 585 s each on 16 vCPUs (AMD EPYC, Intel Xeon, Intel Xeon 6975P-C)."]}